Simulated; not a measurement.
{"formula": "Cu2ZnSnTe3Se", "space_group": "Cm", "property": "Mössbauer parameters", "of": {"nucleus": "119Sn"}, "method": {"name": "r²SCAN+rVV10", "program": "dft", "known_error": "In our tests its isomer shifts missed 27 measured ones by 0.12 mm/s on average, and its splittings were typically a quarter off, and too large for tin(II)."}, "notes": ["The parameters are for atoms at rest. Velocities are for the γ ray of 23.87 keV. The splitting has the sign of eQVzz, for the excited level's tabulated quadrupole moment Q of −132 mb (Stone, IAEA, INDC(NDS)-0833, 2021).", "The isomer shift is against CaSnO₃ or SnO₂, from the density at the nucleus by a straight line that is fitted to the measured shifts of 27 sites. How well it ranks similar crystals hasn't been tested.", "Spin–orbit coupling is left out, which can move the gradients at and beside Sn and Te. In our tests it moved some heavy elements' by next to nothing, and Bi's in Bi₂Se₃ by over half.", "The remaining notes are on the crystal's structure and ground state.", "r²SCAN+rVV10 puts Cu's and Ag's filled d levels too high, so such a compound's gap is typically 0.6 to 1.1 eV too narrow, and can close."], "values": {"sites": {"Sn": {"isomer_shift_mm_per_s": 2.05, "quadrupole_splitting_mm_per_s": -0.23, "Vzz_1e21_V_per_m2": 2.6, "asymmetry": 0.65, "Vzz_axis": "towards a neighbouring Se"}}}, "structure": {"cell": {"a": 8.444, "b": 8.486, "c": 7.312, "beta": 125.16}, "sites": [["Cu", "4b", 0, 0.2371, 0], ["Zn", "2a", 0.48, 0, 0.4782], ["Sn", "2a", 0.0043, 0, 0.483], ["Te", "2a", 0.5993, 0, 0.2122], ["Te", "4b", 0.1306, 0.2619, 0.7618], ["Se", "2a", 0.1218, 0, 0.2209]], "relaxed_in": "r²SCAN+rVV10", "starting_structure": "a calculated one from the Open Quantum Materials Database"}, "ground_state": {"method": "r²SCAN+rVV10", "program": "dft", "energy_above_hull_meV_per_atom": 42, "magnetic_order": "none"}, "notes_on_the_results": {"notes": ["By Löwdin's projections, Sn's valence shell holds 1.43 s and 2.18 p electrons, of which the p orbital along the axis of Vzz holds 0.69 electrons, and the two across it 0.74 each on average. These counts move charge from anions to cations, so they compare only between sites with like neighbours, and to about 0.03 electron. In our tests an imbalance of under 0.2 electron followed the gradient poorly. In a few test crystals an s electron was worth about +3.6 mm/s of shift, and a p electron −0.4."]}, "run_times": {"this_property": ["r²SCAN+rVV10 single point with electric field gradients, 2 runs (8 atoms): 38 s (864 k-points) and 58 s (2,025 k-points) on 16 vCPUs (AMD EPYC).", "r²SCAN+rVV10 single point (8 atoms, 420 k-points): 24 s on 16 vCPUs (AMD EPYC).", "Together these used 32 vCPU-minutes."]}}